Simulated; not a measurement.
{"material": "amorphous Ge₄₀In₁₄Se₄₆", "nominal_atomic_percent": {"Ge": 40.0, "In": 14.0, "Se": 46.0}, "how_its_cells_were_made": "A learned potential (a NEP) cooled 6 melts of about 100 atoms (starting temperature 1200 K) at 0.7 K/ps, under 0.3 GPa, and another, PET-MAD, annealed them. VASP, in r²SCAN+rVV10 without spin, then relaxed each glass's atoms and volume at 0 K. The melts were cooled under a load, which was chosen to bring six trial glasses near their measured densities. So fast a quench leaves more disorder than a real glass has, and the composition may really crystallise or unmix.", "cells": 6, "density": {"method": "The volume that VASP's r²SCAN+rVV10 gave after the learned potential's quench.", "known_error": "It was about 4% under the measured density in 32 chalcogenide glasses and films.", "g_per_cm3": 5.19}, "thermal_conductivity": {"method": "Calculated by the harmonic theory of Allen and Feldman, in r²SCAN+rVV10 without spin, by our plane-wave PAW DFT code. That relaxed each cell's atoms again at its volume, to 0.003 eV/Å, and found its force constants by perturbation theory, at 300 eV and Γ. They were interpolated to 4×4×4 wavevectors, with the long-ranged forces of the Born charges. Those forces are left out in cells 1, 2, 3 and 4, and the levels there are smeared by 0.05 eV. A mode's diffusivity sums its couplings to the others by the heat flux, and we gave that sum's delta function a Gaussian's standard deviation of 0.39 to 0.41 meV, which is four spacings of the lower half of the modes. The modes have Bose–Einstein statistics, and the structure is frozen at every temperature. Anharmonicity, the long free paths of sound waves, any electrons' heat and a film's interfaces are left out.", "known_error": "It usually reads low, and it failed its check on changes. For about 35 chalcogenide glasses and films at room temperature, it gave a median of about 0.75 of the measured value, and 0.6 to 1.15 for eight in ten. Most bulk selenides read about 0.7, as did Ge₂Sb₂Te₅, the best-measured film, while one laboratory's films and two Te-rich glasses mostly read high. It followed the changes among bulk Ge–Ga–Se glasses, but among like tellurides it did worse than assuming none. Other temperatures are unchecked, and many such glasses soften or crystallise below 600 K.", "numerical_tests": "In tests on about ten chalcogenide cells, another k-point moved the value at 300 K by up to 4%, and the recommended 500 eV by about 1% at most. Leaving out the Born charges' forces lowered it by 2 to 6%. VASP's force constants, with our own sum, gave 7% more in one cell. Twice the atoms moved GeSe₂'s by −1 ± 3%.", "cautions": ["Some of these results are doubtful; see the notes after them."], "at_300_k_w_per_m_k": 0.219, "its_standard_error_over_the_cells": 0.005, "by_cell_at_300_k_w_per_m_k": {"1": 0.211, "2": 0.232, "3": 0.207, "4": 0.224, "5": 0.21, "6": 0.23}, "thermal_diffusivity_at_300_k_mm2_per_s": 0.144, "by_temperature_w_per_m_k": {"100 K": 0.194, "150 K": 0.208, "200 K": 0.214, "250 K": 0.217, "300 K": 0.219, "400 K": 0.221, "500 K": 0.222, "600 K": 0.222}, "notes_on_the_results": {"cautions": ["In cell 5, some interpolated modes away from Γ are imaginary, and are left out.", "Cell 3: Its response to a field was very uneven, or off by over 10% by the program's estimate, so it was run again without the field."]}}, "minimum_thermal_conductivity": {"method": "Cahill and Pohl's formula, for comparison, with the speeds of sound from Voigt's averages of VASP's r²SCAN+rVV10 elastic constants. For those a learned potential proposed how the ions follow a strain.", "known_error": "It reads high. For about 35 chalcogenides, the value at 300 K was a median 1.3 times the measured one, and 1.1 to 2.1 for eight in ten. Such cells' Young's moduli average about 14% under the measured ones, so the speeds are probably a little low.", "longitudinal_and_transverse_speeds_km_per_s": [3.11, 1.72], "at_300_k_w_per_m_k": 0.4, "at_high_temperature_w_per_m_k": 0.41}, "thermodynamics": {"method": "Our harmonic sums over the same r²SCAN+rVV10 modes of our DFT code, at constant volume.", "known_error": "They weren't checked against measurements. They leave out anharmonicity, expansion, the glass transition and the configurational entropy.", "heat_capacity_j_per_g_k": {"100 K": 0.219, "150 K": 0.259, "200 K": 0.278, "250 K": 0.287, "300 K": 0.293, "400 K": 0.298, "500 K": 0.301, "600 K": 0.303}, "vibrational_entropy_at_300_k_j_per_k_and_mole_of_atoms": 40.8, "zero_point_energy_mev_per_atom": 25.4}, "vibrations": {"method": "Our sums over the same harmonic r²SCAN+rVV10 modes and Allen–Feldman diffusivities of our DFT code, with the cells pooled. A participation ratio is 1 where all atoms share a mode's energy equally.", "known_error": "They weren't checked against measurements. In four cells of various glasses, VASP's wavenumbers agreed within about 5 cm⁻¹ (root mean square). So small a cell describes the lowest band poorly, and overstates a localised mode's participation ratio.", "columns": ["per cent of the modes", "their mean diffusivity in mm²/s", "per cent of the conductivity at 300 K", "their mean participation ratio at Γ", "per cent of the infrared intensity at Γ, by the Born charges of cells 5 and 6"], "by_wavenumber_per_cm": {"0 to 20": [0.9, 1.011, 6.4, 0.23, 0.8], "20 to 40": [6.6, 0.345, 16.6, 0.34, 2.2], "40 to 60": [10.9, 0.258, 20.3, 0.44, 3.4], "60 to 80": [11.9, 0.212, 18.1, 0.49, 4.4], "80 to 100": [10.6, 0.171, 13.0, 0.48, 6.6], "100 to 120": [8.3, 0.124, 7.3, 0.4, 8.6], "120 to 140": [5.6, 0.092, 3.6, 0.3, 8.1], "140 to 160": [6.2, 0.083, 3.6, 0.29, 12.1], "160 to 180": [7.2, 0.076, 3.8, 0.27, 14.2], "180 to 200": [7.4, 0.062, 3.1, 0.25, 12.3], "200 to 220": [6.6, 0.044, 1.9, 0.21, 10.3], "220 to 240": [6.3, 0.031, 1.3, 0.16, 7.3], "240 to 260": [5.5, 0.02, 0.7, 0.12, 6.1], "260 to 280": [3.9, 0.011, 0.3, 0.08, 3.3], "280 to 300": [2.0, 0.007, 0.1, 0.06, 0.3], "300 to 320": [0.3, 0.002, 0.0, 0.03, 0.0]}}, "run_times": ["r²SCAN+rVV10 relaxation, perturbation theory and Allen–Feldman sums in our DFT code, 4 runs (100 atoms): 749 to 912 s each on 16 vCPUs (AMD EPYC).", "r²SCAN+rVV10 relaxation, perturbation theory with a field and Allen–Feldman sums in our DFT code, 3 runs (100 atoms): 859 to 953 s each on 16 vCPUs (AMD EPYC)."]}